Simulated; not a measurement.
{"formula": "BaF2", "space_group": "Pnma", "property": "point defect", "of": {"defect": "F vacancy", "site": ["F", "4c", 0.4699, 0.25, 0.8305]}, "method": {"name": "HSE06 supercell at one k-point, with the atoms held where r²SCAN left them after a search in PBEsol, and corrected for its size", "program": "VASP 6.6.1, with our DFT code for the band gap and the permittivities, and pydefect 0.10.1 for the correction", "known_error": "Seven anion vacancies' levels were 0.5 eV from measured ones on average."}, "notes": ["The remaining notes are on the crystal's structure and ground state.", "A real form can lie above another if it is made at high pressure or temperature. DFT can also misrank two forms, as r²SCAN puts rutile above anatase, and hcp Co above bcc.", "The gap of a halide in r²SCAN is typically 25 to 35% too narrow, by our tests."], "caution": "Some of these results are doubtful; see the notes after them.", "structure": {"cell": {"a": 6.692, "b": 4.042, "c": 7.929}, "sites": [["Ba", "4c", 0.2492, 0.25, 0.1161], ["F", "4c", 0.3578, 0.25, 0.4308], ["F", "4c", 0.4699, 0.25, 0.8305]], "relaxed_in": "r²SCAN", "starting_structure": "a calculated one from the Materials Project"}, "values": {"host_band_gap_eV": 9.12, "stable_charges": [1, 0, -1], "transition_levels": [{"charges": "+1/0", "above_valence_band_eV": 6.86, "below_conduction_band_eV": 2.25}, {"charges": "0/-1", "above_valence_band_eV": 8.12, "below_conduction_band_eV": 1.0}]}, "ground_state": {"method": "r²SCAN", "program": "our DFT code", "energy_above_hull_meV_per_atom": 20, "magnetic_order": "none"}, "notes_on_the_results": {"notes": ["Charges from +1 to −1 were calculated, in a supercell of 48 atoms whose images lie 10.4 Å apart. There, at one mean-value k-point, away from Γ, VASP relaxed seven defect structures with PBEsol, and then, with r²SCAN, the best at each charge that the defect held. A relaxation stops, often at its first step in the second functional, once it is predicted to gain under 4 meV more in the first or 8 meV in the second, and that gain is counted. One that runs out of steps may have up to 50 meV left. The size correction (after Kumagai and Oba) uses a static permittivity of 10.1 to 11.3 by axis. Of two sites it is on the one that is lowest at a charge of +1, by 0.10 eV in PBEsol. Its other charges were started only there, and on another site its levels may differ.", "VASP then ran HSE06 on three of the defect's structures and on the perfect cell, with the atoms held. Those are the states that were stable in r²SCAN or might become so, and the hybrid hasn't tested any other charge. The valence-band top is the perfect cell's highest level, moved by r²SCAN's step from its k-point to the true top, and the gap of 9.1 eV is HSE06's by our DFT code.", "As the Fermi level rises through the gap, the defect's charge goes from +1 to 0, then −1. (+1/0) lies 6.86 eV above the valence-band top and 2.25 eV below the conduction-band bottom. (0/−1) lies 8.12 eV above the valence-band top and 1.00 eV below the conduction-band bottom.", "Counting from the valence-band top, the study from r²SCAN's energies, in the same gap, has (+1/0) at 6.75 eV; (0/−1) at 8.14 eV.", "At a charge of +1, its 5 nearest Ba (at first 2.70 to 3.02 Å away) move about 0.2 Å outwards, and its 6 nearest F (at first 3.09 to 3.26 Å away) move about 0.15 Å inwards. At a charge of 0, with one unpaired electron and 81% of the atoms' spin on five Ba, its 5 nearest Ba (at first 2.70 to 3.02 Å away) move about 0.05 Å outwards, and its 6 nearest F (at first 3.09 to 3.26 Å away) move by under 0.05 Å on average. At a charge of −1, its 5 nearest Ba (at first 2.70 to 3.02 Å away) move by under 0.05 Å on average, and its 6 nearest F (at first 3.09 to 3.26 Å away) move about 0.05 Å outwards.", "HSE06 often makes so wide a gap too narrow, by a few tenths of an eV or, in the widest, by over 2 eV, so levels may lie further from one edge or both than is given, and one just inside the true gap may be missed.", "The remaining notes are on the crystal's structure and ground state.", "The crystal lies 20 meV per atom above another structure of this formula, a measured one (COD 9009004) in space group Fm-3m."]}, "run_times": {"this_property": ["Our DFT code, r²SCAN single point (12 atoms, 54 k-points): 9 s on 4 vCPUs (AMD EPYC).", "Our DFT code, HSE06 single point (12 atoms, 45 k-points): 27 s on 16 vCPUs (AMD EPYC).", "Our DFT code, r²SCAN single point with band energies (12 atoms, 108 k-points, bands at 4 k-points): 12 s on 4 vCPUs (AMD EPYC).", "Our DFT code, r²SCAN DFPT Γ-point phonons, permittivity and Born charges with their ground state (12 atoms, 54 k-points, further k-points of its own for the field's response): 25 s on 16 vCPUs (AMD EPYC).", "pydefect, finite-size charge corrections, 8 runs: 2 to 4 s each on 4 vCPUs (AMD EPYC), summing to 21 s.", "Its runs, timed or not, include those on the perfect crystal, and the semilocal search for the defect's structures."]}}